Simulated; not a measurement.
{"title": "H• breaking the Si–C back bond of (*CH₂)(*O)₂SiF, from the C side, on α-cristobalite SiO₂(101) with 4.9 single silanols per nm²", "sort": "a radical's attack on a back bond", "process": "chemical etching, by neutral molecules or atoms in a vacuum, with no ions, light or solvent", "equation": "(*CH₂)(*O)₂SiF + H(g) → (*O)₂SiF• + *CH₃", "notation": "A star marks an atom that is bound to the rest of the solid, a dot a dangling bond, and (g) one molecule or atom in the gas.", "surface": "α-cristobalite SiO₂(101) with 4.9 single silanols per nm². CH₂ took the place of one of the O atoms that bind the reacting atom to the solid. On the reacting Si atom, F took the place of OH.", "molecules": ["H, hydrogen atom"], "series": [{"series": "A radical breaks one of a surface atom's bonds (the etchant: H; the surface: α-cristobalite SiO₂(101) with 4.9 single silanols per nm²; the site: 1; the atom's end groups: F; the atom's bonds to the solid: 3; the atom that the radical attacks: its neighbour; the atom's replaced neighbours: 1 CH₂; the kind of bond: one to the solid)", "what_changes": "the bond", "here": "to *CH₂ (a back bond)"}, {"series": "A radical breaks one of a surface atom's bonds (the etchant: H; the surface: α-cristobalite SiO₂(101) with 4.9 single silanols per nm²; the site: 1; the bond: to *CH₂ (a back bond); the atom's end groups: F; the atom's bonds to the solid: 3; the atom's replaced neighbours: 1 CH₂)", "what_changes": "the atom that the radical attacks", "here": "its neighbour"}, {"series": "A radical breaks one of a surface atom's bonds (the etchant: H; the surface: α-cristobalite SiO₂(101) with 4.9 single silanols per nm²; the site: 1; the atom's end groups: F; the atom's bonds to the solid: 3; the atom that the radical attacks: its neighbour; the kind of bond: one to the solid)", "what_changes": "the atom's replaced neighbours, and where an atom has unlike bonds the one that breaks", "here": "1 CH₂, bond to *CH₂ (a back bond)"}], "method": {"slab": "The slab was cut from the bulk crystal, with two sheets of tetrahedra. Its lowest layers are held at the bulk's places, and their cut bonds are capped with H. Its top was annealed with the learned potential PET-MAD-S 1.6, and r²SCAN+rVV10 then chose among several forms. For this record DFT relaxed all but the 40 held atoms of the slab's 113 (Si₃₂CH₁₇O₆₂F), in a periodic cell of 12.86 by 12.86 Å at 99° (1.63 nm²) that is 22.5 Å high.", "dft": "Plane-wave PAW DFT, with a cutoff of 570 eV (around which the plane waves fade out), the Γ point alone, Gaussian smearing of 0.01 eV and a dipole correction. Each gas is one molecule in a box, at the same cutoff. Structures were converged on r²SCAN+rVV10's own forces, to 0.03 eV/Å unless a doubt says otherwise, by our optimiser, in which a learned potential only chooses the next point. Each energy is then a single point with a search for lower electronic states, magnetic ones included. The values in HSE06-D3(BJ), rev-vdW-DF2, RPBE and ωB97M-V are such single points on r²SCAN+rVV10's structures, and not those methods' own minima or saddles. RPBE has no dispersion term, so can put a state that dispersion binds, as it does a large adsorbed molecule, far too high.", "search": "Paths were searched with the potential PET-MAD (PET-MAD-S 1.6, learned from r²SCAN without spin), with D3(BJ) added. From 1 choice of reacting atoms it relaxed 128 poses with the bonds half made, tried to climb from 3 of them to saddles, and drove the bonds from 42 other starts, and found 0 paths. The lowest paths, if any, were then tried in DFT. Each saddle has a negative curvature in DFT, and was followed down on both sides. A lower path, or another reaction altogether, may exist. Any barrier between the gas and the path's start wasn't searched for in DFT. Beside those counts, a second search from 22 new starts, with another learned potential, offered DFT no further path. Paths that begin after some other reaction were refused. The lowest product was also sought by a second search, from new starts. Products with no other broken bond were also sought from every side of the bond. The searches for paths gave DFT none of this step. In a further try DFT led the etchant to the bond along 5 open lines, which PET-MAD had helped to choose. On a line, one of the etchant's atoms was held near points 0.2 Å apart while the rest relaxed roughly, and was then let go. Saddles were sought freely from the humps of any line that ended as asked. Of 5 starts, 2 gave the step's new bonds with no other change, and 3 took the etchant to another atom or bond. The path that is given came from that try.", "clusters": "A value “on a cluster” is the slab's in ωB97M-V, plus the named method's less ωB97M-V's on CH8FO2Si2, which is cut from each structure around the reacting atoms, with H on its 5 cut bonds. A gas is its own cluster. Those runs are the DFT code's, all-electron and scalar-relativistic, with the functionals in x2c-TZVPPall with added diffuse functions, and with no counterpoise correction. CCSD(T) is on restricted Hartree–Fock orbitals, with a frozen core and frozen natural orbitals, in x2c-TZVPPall, and MP2 adds the step to x2c-QZVPPall with diffuse functions, without extrapolating. Whatever the cluster leaves out, such as most of a molecule's binding by dispersion, stays the hybrid's. As a test of the cut, the change from r²SCAN+rVV10 to ωB97M-V in the barrier differs by 0.05 eV between cluster and slab, or 4% of that value.", "zero_point_terms": "They are harmonic, from the vibrations of 9 atoms at and around the reacting bonds, with all the others held.", "warnings": "The optimiser's points go through the program's interface for dynamics, which can warn of a trajectory's energy whenever the search jumps to an unrelated structure. A real change of electronic state at a given structure shows against its single point, and is then listed as a doubt."}, "known_errors": ["For five abstractions of H from silanes and germane by H or Br atoms in the gas, whose measured activation energies are 0.03 to 0.22 eV, r²SCAN+rVV10 and HSE06-D3(BJ) gave no barrier, and CCSD(T) on r²SCAN+rVV10's paths was 67% too low, so all missed our mark. The highest step of one atom's removal didn't predict the measured activation energies of eight whole etches of Si and SiO₂, and missed our mark. Three of those, all by halogens or their atoms, had a stage for which no path to a stable product was found, and the other five were off by 0.8 eV on average (about 80%).", "In a random 44 steps with a whole barrier, a harder search from another seed moved that by a mean 0.04 eV (3%), and lowered no highest saddle by over 0.05 eV, but in two it found only a barrier 0.3 or 0.5 eV (5 or 48%) higher. Of eight with a partial or stray path, it lowered one by 1.05 eV (75% of those barriers' mean). Of 11 with no barrier, it gave a saddle in one. ", "Energies are electronic ones, extrapolated to no smearing, with no zero-point, thermal or entropy terms and no spin–orbit coupling. They hold for this slab and coverage, and the slab's size wasn't varied for this case.", "A radical's barrier depends on the side from which it comes, and even a harder search can miss the best side. "], "doubts": ["Semilocal DFT spreads an unpaired electron too widely, which usually lowers a radical's barriers, and can remove them.", "Some of these results are doubtful; see the notes after them."], "reacting_bonds": {"mechanism_searched": "The radical binds to C, and the bond parts. An attack on the bond's other atom is another step.", "site_and_mechanism": "directly", "bonds_to_form": ["C85–H114"], "bonds_to_break": ["Si81–C85"]}, "outcome": "One saddle was found on the path. A free etchant may well be drawn to another atom first.", "values": [{"quantity": "barrier", "definition": "The energy of the saddle less that of the path's start. That minimum lies above the reactants apart in ωB97M-V, so there the rise from the gas is larger.", "eV": {"r²SCAN+rVV10": 1.23, "CCSD(T) on a cluster": 1.5, "HSE06-D3(BJ)": 1.35, "rev-vdW-DF2": 1.08, "RPBE": 1.18, "ωB97M-V": 1.45}, "agreement": "The slab's 4 methods with dispersion span 0.37 eV, or 30% of r²SCAN+rVV10's value.", "zero_point_term_to_add_eV": {"r²SCAN+rVV10": 0.06}}, {"quantity": "saddle's energy from the gas", "definition": "The energy of the saddle less that of the reactants apart. It's negative where the saddle lies below the gas's level.", "eV": {"r²SCAN+rVV10": 1.15, "CCSD(T) on a cluster": 1.5, "HSE06-D3(BJ)": 1.33, "rev-vdW-DF2": 1.02, "RPBE": 1.28, "ωB97M-V": 1.5}, "agreement": "The slab's 4 methods with dispersion agree on the sign, and span 0.48 eV, or 42% of r²SCAN+rVV10's value. RPBE, without dispersion, has the same sign as r²SCAN+rVV10.", "zero_point_term_to_add_eV": {"r²SCAN+rVV10": 0.09}}, {"quantity": "reverse barrier", "definition": "The energy of the saddle less that of the path's end.", "eV": {"r²SCAN+rVV10": 1.12, "CCSD(T) on a cluster": 1.29, "HSE06-D3(BJ)": 1.15, "rev-vdW-DF2": 1.05, "RPBE": 0.96, "ωB97M-V": 1.25}, "agreement": "The slab's 4 methods with dispersion span 0.20 eV, or 18% of r²SCAN+rVV10's value.", "zero_point_term_to_add_eV": {"r²SCAN+rVV10": -0.16}}, {"quantity": "largest rise", "definition": "Each method's own largest rise from one state to a later one, between the reactants and the products, among the states that it calculated. In r²SCAN+rVV10 it's from the path's start to the saddle.", "eV": {"r²SCAN+rVV10": 1.23, "CCSD(T) on a cluster": 1.5, "HSE06-D3(BJ)": 1.35, "rev-vdW-DF2": 1.08, "RPBE": 1.28, "ωB97M-V": 1.5}, "agreement": "The slab's 4 methods with dispersion span 0.42 eV, or 34% of r²SCAN+rVV10's value.", "zero_point_term_to_add_eV": {"r²SCAN+rVV10": 0.06}}, {"quantity": "adsorption energy", "definition": "The energy of the path's start less that of the reactants apart. It's negative where the gas binds, before it reacts. Only places near the reacting sites were searched.", "eV": {"r²SCAN+rVV10": -0.08, "CCSD(T) on a cluster": 0.01, "HSE06-D3(BJ)": -0.02, "rev-vdW-DF2": -0.06, "RPBE": 0.09, "ωB97M-V": 0.05}, "agreement": "The slab's 4 methods with dispersion disagree on the sign, and span 0.13 eV. RPBE, without dispersion, has the opposite sign to r²SCAN+rVV10.", "zero_point_term_to_add_eV": {"r²SCAN+rVV10": 0.03}}, {"quantity": "reaction energy", "definition": "The energy of the path's end less that of the reactants apart. It's negative where the step releases energy. The product is the minimum in which this path ends, and may not be the lowest.", "eV": {"r²SCAN+rVV10": 0.03, "CCSD(T) on a cluster": 0.22, "HSE06-D3(BJ)": 0.18, "rev-vdW-DF2": -0.03, "RPBE": 0.31, "ωB97M-V": 0.25}, "agreement": "The slab's 4 methods with dispersion lie on both sides of zero, and span 0.28 eV.", "zero_point_term_to_add_eV": {"r²SCAN+rVV10": 0.25}}], "rate_constants": {"about": "log₁₀ of rates in s⁻¹ over one saddle at one site, by harmonic transition-state theory. Each takes its method's energies, and r²SCAN+rVV10's quantum vibrations of the atoms that the zero-point terms cover, with those under 50 cm⁻¹ raised to that. The spread is that of the methods with dispersion. It isn't the whole error, since tunnelling, other paths, anharmonic motion and the other atoms' entropy are left out. None is given where a barrier is too low for the theory, or from a molecule that the method binds by under 3kT. They haven't been checked against measurements, and aren't rates of growth or etching.", "tables": [{"of": "From the gas over the saddle. It's for a free site and an ideal gas at 1 Torr, and holds while adsorbed molecules mostly desorb again. None is given where they would mostly fill the site.", "rates": [{"celsius": 25, "log10_per_second": {"r²SCAN+rVV10": -15.5, "CCSD(T) on a cluster": -21.5, "HSE06-D3(BJ)": -18.5, "rev-vdW-DF2": -13.3, "RPBE": -17.6, "ωB97M-V": -21.4}, "spread_in_decades": 8.2}, {"celsius": 250, "log10_per_second": {"r²SCAN+rVV10": -6.7, "CCSD(T) on a cluster": -10.1, "HSE06-D3(BJ)": -8.4, "rev-vdW-DF2": -5.4, "RPBE": -7.9, "ωB97M-V": -10.1}, "spread_in_decades": 4.7}, {"celsius": 600, "log10_per_second": {"r²SCAN+rVV10": -2.0, "CCSD(T) on a cluster": -4.1, "HSE06-D3(BJ)": -3.0, "rev-vdW-DF2": -1.3, "RPBE": -2.7, "ωB97M-V": -4.0}, "spread_in_decades": 2.8}]}, {"of": "Backwards from the path's end over the saddle.", "rates": [{"celsius": 25, "log10_per_second": {"r²SCAN+rVV10": -3.7, "CCSD(T) on a cluster": -6.6, "HSE06-D3(BJ)": -4.3, "rev-vdW-DF2": -2.6, "RPBE": -1.1, "ωB97M-V": -6.0}, "spread_in_decades": 4.0}, {"celsius": 250, "log10_per_second": {"r²SCAN+rVV10": 3.3, "CCSD(T) on a cluster": 1.7, "HSE06-D3(BJ)": 3.0, "rev-vdW-DF2": 3.9, "RPBE": 4.8, "ωB97M-V": 2.0}, "spread_in_decades": 2.2}, {"celsius": 600, "log10_per_second": {"r²SCAN+rVV10": 7.1, "CCSD(T) on a cluster": 6.1, "HSE06-D3(BJ)": 6.9, "rev-vdW-DF2": 7.5, "RPBE": 8.0, "ωB97M-V": 6.3}, "spread_in_decades": 1.4}]}]}, "notes": ["A separate search over sites and conformers found no product of this equation alone that lies more than 0.05 eV below this path's."], "states": {"about": "All of these are r²SCAN+rVV10's, unless a key names another method. An atom's number is its place in the cell, and a bonded neighbour is any atom within about 1.3 times the sum of the covalent radii, which at a saddle can be a mere contact. Energies count from the surface before the step, with any arriving gas far away. An imaginary wavenumber is from DFT's curvature along a direction that the optimiser's model gave, so its size is a lower limit. Stiff vibrations are the harmonic ones above 1300 cm⁻¹, of the atoms around the reacting bonds alone. Atoms' moments are Hirshfeld's. A slab's gap and edges are those of the whole thin slab at its k-points, surface states and underside included, so they aren't the material's own. The dipole is the whole cell's, and is positive where its positive end is on top.", "in_order": [{"state": "the surface before the step", "is": "a minimum", "lengths_Å": {"Si81–C85": 1.83}, "stiff_vibrations_per_cm": [1387, 3026, 3076], "bonded_neighbours_Å": {"Si81": "F113 1.60, O78 1.62, O57 1.62, C85 1.83", "C85": "H112 1.10, H111 1.10, Si81 1.83, Si61 1.85"}, "bader_charges_e": {"Si81": 3.27, "C85": -1.54}, "gap_eV": {"r²SCAN+rVV10": 6.71, "HSE06-D3(BJ)": 7.76}, "band_edges_from_the_vacuum_eV": {"r²SCAN+rVV10": {"highest_filled": -8.19, "lowest_empty": -1.47}, "HSE06-D3(BJ)": {"highest_filled": -9.07, "lowest_empty": -1.31}}, "dipole_e_Å": 0.0, "angles_deg": {"Si81–C85–Si61": 122}}, {"state": "the arriving gas", "is": "an atom of H", "bonded_neighbours_Å": {"H114": "none"}, "bader_charges_e": {"H114": 0.0}, "moments_muB": {"molecule": 1.0, "H114": 1.0}}, {"state": "the path's start", "is": "a minimum", "energy_eV": -0.08, "lengths_Å": {"C85–H114": 3.07, "Si81–C85": 1.83}, "stiff_vibrations_per_cm": [1382, 3023, 3075], "bonded_neighbours_Å": {"Si81": "F113 1.60, O57 1.62, O78 1.62, C85 1.83", "C85": "H112 1.10, H111 1.10, Si81 1.83, Si61 1.85", "H114": "none"}, "bader_charges_e": {"Si81": 3.27, "C85": -1.54, "H114": 0.01}, "moments_muB": {"cell": 1.0, "H114": 0.87}, "gap_eV": {"r²SCAN+rVV10": 4.89, "HSE06-D3(BJ)": 6.75}, "dipole_e_Å": 0.01}, {"state": "the saddle", "is": "a saddle", "energy_eV": 1.15, "lengths_Å": {"C85–H114": 1.41, "Si81–C85": 2.16}, "angles_deg": {"Si81–C85–H114": 167}, "imaginary_wavenumber_per_cm": 1062, "stiff_vibrations_per_cm": [1328, 3026, 3131], "bonded_neighbours_Å": {"Si81": "F113 1.60, O78 1.63, O57 1.63, C85 2.16", "C85": "H112 1.09, H111 1.09, Si61 1.85, Si81 2.16", "H114": "none"}, "bader_charges_e": {"Si81": 2.77, "C85": -1.06, "H114": -0.04}, "moments_muB": {"cell": 1.0, "H114": 0.34, "Si81": 0.29}, "gap_eV": {"r²SCAN+rVV10": 2.12, "HSE06-D3(BJ)": 2.53}, "dipole_e_Å": 0.01}, {"state": "the path's end", "is": "a minimum", "energy_eV": 0.03, "lengths_Å": {"C85–H114": 1.1, "Si81–C85": 3.1}, "stiff_vibrations_per_cm": [1439, 1453, 3015, 3078, 3129], "bonded_neighbours_Å": {"Si81": "F113 1.61, O57 1.62, O78 1.63", "C85": "H111 1.09, H112 1.09, H114 1.10, Si61 1.84", "H114": "C85 1.10"}, "bader_charges_e": {"Si81": 2.56, "C85": -0.81, "H114": 0.03}, "moments_muB": {"cell": 1.0, "Si81": 0.63}, "gap_eV": {"r²SCAN+rVV10": 2.88, "HSE06-D3(BJ)": 3.38}, "dipole_e_Å": 0.08}]}, "structures": {"about": "Positions in Å of the reacting groups and the atoms that hold them, with the vacuum along +z. The minima and saddles are r²SCAN+rVV10's. The slab is periodic in its plane, so two bonded atoms may be printed a cell apart.", "the path's start": "O57 5.23 11.15 11.63; Si61 7.41 14.12 11.87; O78 3.64 13.11 12.39; Si81 4.95 12.24 12.79; C85 6.34 13.36 13.18; H111 5.90 14.18 13.77; H112 7.02 12.83 13.85; F113 4.52 11.44 14.10; H114 8.14 15.13 14.93", "the saddle": "O57 5.12 11.05 11.58; Si61 7.46 14.21 11.85; O78 3.61 13.08 12.39; Si81 4.97 12.24 12.68; C85 6.50 13.61 13.32; H111 5.67 14.18 13.75; H112 6.91 12.81 13.93; F113 4.67 11.52 14.09; H114 7.37 14.48 14.02", "the path's end": "O57 5.02 10.82 11.63; Si61 7.55 14.31 11.81; O78 3.55 12.83 12.46; Si81 4.58 11.67 12.95; C85 6.64 13.94 13.36; H111 5.60 14.26 13.35; H112 6.72 12.90 13.65; F113 3.77 10.74 13.98; H114 7.15 14.53 14.13"}, "notes_on_the_results": {"doubts": ["The path's end has H114 on the far side of C85 from the bond that parted. "]}, "run_times": ["relaxations with the learned potential PET-MAD and D3(BJ) (113 atoms): 44 s on 8 vCPUs (AMD EPYC).", "r²SCAN+rVV10 relaxation, with the learned potential PET-MAD choosing the steps, 4 runs (113 to 114 atoms): 39 to 223 s each on 16 vCPUs (AMD EPYC, Intel Xeon).", "r²SCAN+rVV10 single point, with a search for lower electronic states, 7 runs (113 to 114 atoms): 41 to 259 s each on 16 vCPUs (AMD EPYC, AMD EPYC 9755, Intel Xeon).", "search for the step's paths with the learned potential PET-MAD and D3(BJ) (114 atoms): 7,032 s on 16 vCPUs (AMD EPYC).", "starts for a second search with the learned potential PET-MAD and D3(BJ) (114 atoms): 274 s on 8 vCPUs (Intel Xeon).", "searches for saddles and their ends with a learned potential, and not DFT (114 atoms): 39 s on one shared H100.", "search for the lowest product with the learned potential PET-MAD and D3(BJ) (114 atoms): 346 s on 16 vCPUs (AMD EPYC).", "r²SCAN+rVV10 relaxation of a molecule in the DFT code, with the learned potential PET-MAD choosing the steps (1 atoms): 28 s on 8 vCPUs (AMD EPYC).", "r²SCAN+rVV10 single point of a molecule in the DFT code, with a search for lower electronic states (1 atoms): 33 s on 8 vCPUs (AMD EPYC).", "search for open lines to the bond with the learned potential PET-MAD and D3(BJ) (114 atoms): 449 s on 16 vCPUs (Intel Xeon).", "r²SCAN+rVV10 search for a direct attack in the DFT code, with the learned potential PET-MAD choosing the steps, 5 runs (114 atoms): 916 to 2,601 s each on 16 vCPUs (AMD EPYC, Intel Xeon).", "first guesses at the step's saddles with the learned potential PET-MAD and D3(BJ) (114 atoms): 331 s on 16 vCPUs (AMD EPYC).", "relaxations with a learned potential, and not DFT (114 atoms): 37 s on one shared H100.", "checks of the proposed structures with the learned potential PET-MAD and D3(BJ) (114 atoms): 29 s on 8 vCPUs (Intel Xeon).", "search for an intact product with the learned potential PET-MAD and D3(BJ) (114 atoms): 505 s on 16 vCPUs (AMD EPYC).", "rev-vdW-DF2 single point of a molecule in the DFT code, with a search for lower electronic states (1 atoms): 14 s on 8 vCPUs (AMD EPYC).", "RPBE single point of a molecule in the DFT code, with a search for lower electronic states (1 atoms): 9 s on 8 vCPUs (AMD EPYC).", "HSE06-D3(BJ) single point of a molecule in the DFT code, with a search for lower electronic states (1 atoms): 10 s on 8 vCPUs (AMD EPYC).", "ωB97M-V single point of a molecule in the DFT code, with a search for lower electronic states (1 atoms): 30 s on 8 vCPUs (AMD EPYC).", "rev-vdW-DF2 single point, with a search for lower electronic states (113 atoms): 40 s on 16 vCPUs (AMD EPYC).", "RPBE single point, with a search for lower electronic states (113 atoms): 35 s on 16 vCPUs (Intel Xeon 6975P-C).", "HSE06-D3(BJ) single point, with a search for lower electronic states (113 atoms): 176 s on 16 vCPUs (AMD EPYC).", "ωB97M-V single point, with a search for lower electronic states (113 atoms): 559 s on 16 vCPUs (AMD EPYC).", "rev-vdW-DF2 single points on 3 structures in the DFT code, with a search for lower electronic states (114 atoms): 428 s on 16 vCPUs (Intel Xeon).", "RPBE single points on 3 structures in the DFT code, with a search for lower electronic states (114 atoms): 122 s on 16 vCPUs (AMD EPYC).", "HSE06-D3(BJ) single points on 3 structures in the DFT code, with a search for lower electronic states (114 atoms): 1,035 s on 16 vCPUs (Intel Xeon).", "ωB97M-V single points on 3 structures in the DFT code, with a search for lower electronic states (114 atoms): 3,031 s on 16 vCPUs (Intel Xeon).", "r²SCAN+rVV10 force constants by finite differences in the DFT code, 4 runs (113 to 114 atoms): 693 to 1,678 s each on 16 vCPUs (AMD EPYC, AMD EPYC 9755, Intel Xeon).", "r²SCAN+rVV10 force constants by finite differences in the DFT code (1 atoms): 32 s on 8 vCPUs (AMD EPYC).", "single points of a molecule or a capped cluster in HSE06-D3(BJ), ωB97M-V, r²SCAN+rVV10, in a triple-zeta basis, in the DFT code, 5 runs (1 to 14 atoms): 4 to 35 s each on 8 vCPUs (AMD EPYC, Intel Xeon).", "CCSD(T) of a molecule or a capped cluster in a triple-zeta basis, with MP2 in a quadruple-zeta one, in the DFT code, 4 runs (13 to 14 atoms): 45 to 186 s each on 16 vCPUs (AMD EPYC, Intel Xeon).", "CCSD(T) of a molecule or a capped cluster in a triple-zeta basis, with MP2 in a quadruple-zeta one, in the DFT code (1 atoms): 3 s on 8 vCPUs (AMD EPYC)."]}